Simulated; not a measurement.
{"formula": "CuAlTeS", "space_group": "Cc", "property": "point defect", "of": {"defect": "Ni on Cu's site"}, "method": {"name": "HSE06 supercell at one k-point, with the atoms held where r²SCAN left them after a search in PBEsol, and corrected for its size", "program": "VASP 6.6.1, with our DFT code for the band gap and the permittivities, and pydefect 0.10.1 for the correction", "known_error": "Twelve levels of V to Ni in five semiconductors, none an oxide or halide, lay 0.2 eV too near the valence band on average and up to 0.75."}, "notes": ["Charges from +3 to −1 were calculated, in a supercell of 48 atoms whose images lie 10.5 Å apart. There, at one mean-value k-point, away from Γ, VASP relaxed 23 defect structures with PBEsol, and then, with r²SCAN, the best at each charge that the defect held. A relaxation stops, often at its first step in the second functional, once it is predicted to gain under 4 meV more in the first or 8 meV in the second, and that gain is counted. One that runs out of steps may have up to 50 meV left. The size correction (after Kumagai and Oba) uses a static permittivity of 9.3 to 9.8 by axis.", "Where Ni has a partly filled d or f shell, its levels are less sure, since its structures and spins come from semilocal functionals, and a hybrid too can misplace such a shell.", "Only the nearest neighbours are listed, so longer bonds may be left out.", "The remaining notes are on the crystal's structure and ground state.", "r²SCAN puts Cu's and Ag's filled d levels too high, so such a compound's gap is typically 0.6 to 1.1 eV too narrow, and can close."], "caution": "Some of these results are doubtful; see the notes after them.", "structure": {"cell": {"a": 8.003, "b": 8.001, "c": 6.83, "beta": 124.73}, "sites": [["Cu", "4a", 0, 0.1511, 0], ["Al", "4a", 0.0449, 0.3941, 0.4986], ["Te", "4a", 0.148, 0.121, 0.7497], ["S", "4a", 0.15, 0.3788, 0.249]], "relaxed_in": "r²SCAN", "starting_structure": "a calculated one from the Open Quantum Materials Database"}, "values": {"host_band_gap_eV": 2.48, "stable_charges": [1, 0, -1], "transition_levels": [{"charges": "+1/0", "above_valence_band_eV": 0.3, "below_conduction_band_eV": 2.18}, {"charges": "0/-1", "above_valence_band_eV": 2.26, "below_conduction_band_eV": 0.22}]}, "ground_state": {"method": "r²SCAN", "program": "our DFT code", "energy_above_hull_meV_per_atom": 45, "magnetic_order": "none"}, "notes_on_the_results": {"notes": ["VASP then ran HSE06 on four of the defect's structures and on the perfect cell, with the atoms held. Those are the states that were stable in r²SCAN or might become so, with any other spin that lay lowest in PBEsol but that neither of the two could hold, and the hybrid hasn't tested any other charge. The valence-band top is the perfect cell's highest level, moved by r²SCAN's step from its k-point to the true top, and the gap of 2.5 eV is HSE06's by our DFT code. These values leave out spin–orbit coupling, which narrows the ground state's gap by 0.02 eV.", "As the Fermi level rises through the gap, the defect's charge goes from +1 to 0, then −1. (+1/0) lies 0.30 eV above the valence-band top and 2.18 eV below the conduction-band bottom. (0/−1) lies 2.26 eV above the valence-band top and 0.22 eV below the conduction-band bottom.", "Counting from the valence-band top, the study from r²SCAN's energies, in the same gap, has (+1/0) at 0.62 eV; (0/−1) at 1.72 eV.", "At a charge of +1, with two unpaired electrons and 83% of the atoms' spin on one Ni, it has 2 S at 2.29 Å and 2 Te at 2.62 Å, where Cu had 2 S at 2.31 Å and 2 Te at 2.59 Å. At a charge of 0, with one unpaired electron and 96% of the atoms' spin on one Ni, it has 2 S at 2.27 Å and 2 Te at 2.60 Å, where Cu had 2 S at 2.31 Å and 2 Te at 2.59 Å. At a charge of −1, it has 2 S at 2.20 Å and 2 Te at 2.52 to 2.55 Å, where Cu had 2 S at 2.31 Å and 2 Te at 2.59 Å.", "In HSE06 some of the charge is in a band at a charge of +3, so that state is left out.", "HSE06 often makes so wide a gap too narrow, by a few tenths of an eV or, in the widest, by over 2 eV, so levels may lie further from one edge or both than is given, and one just inside the true gap may be missed."]}, "run_times": {"this_property": ["Our DFT code, r²SCAN single point (8 atoms, 60 k-points): 6 s on 4 vCPUs (AMD EPYC 9R45).", "Our DFT code, HSE06 single point with band energies (8 atoms, 60 k-points, bands at 2 k-points): 96 s on 16 vCPUs (Intel Xeon).", "Our DFT code, r²SCAN single point with band energies (8 atoms, 5×5×5 k-mesh, bands at 4 k-points): 8 s on 4 vCPUs (AMD EPYC 9R45).", "Our DFT code, r²SCAN DFPT Γ-point phonons, permittivity and Born charges with their ground state (8 atoms, 80 k-points, 288-point k-mesh for the density and further k-points of its own for the field's response): 86 s on 16 vCPUs (AMD EPYC).", "pydefect, finite-size charge corrections, 28 runs: 2 to 3 s each on 4 vCPUs, summing to 61 s.", "Its runs, timed or not, include those on the perfect crystal, and the semilocal search for the defect's structures."]}}